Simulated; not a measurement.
{"formula": "LaNiPtSn2", "space_group": "P4/nmm", "property": "relaxed structure and formation energy", "method": {"name": "r²SCAN", "program": "our DFT code", "known_error": "On alloys and other crystals with few anions or none in our tests, it missed measured formation enthalpies by 0.05 eV per atom and volumes by 1.5% on average. Its competing phases and elements may have used any of our builds. Put on one zero, their energies agreed within 0.13 meV per atom in nine of ten, but about one magnetic run in fifty ended in another state."}, "notes": ["A learned potential took the relaxation's first steps, and DFT finished it. No distortion of lower symmetry was looked for, except any that an order of spins or orbitals brings, so the crystal may be unstable against one.", "The values with spin–orbit coupling rest on a further run, with no atom moved. All the others leave it out. In our tests on six compounds, our DFT code and VASP differed by 0.01 eV per atom on average in the coupling's effect on the formation energy.", "The hull is built from a list of measured and predicted phases of these elements, in the same method. Most of those were relaxed by a learned potential and then loosely by DFT, which in a few left the potential's cell as it was.", "In our tests the cohesive energies of 22 transition metals missed by 0.4 eV per atom on average, and a compound carries its elements' errors in proportion.", "The states at the Fermi level are averaged over about 0.1 eV.", "A label such as Sn1 counts that element's sites, in the structure's order.", "The formation energy is relative to double hcp La, ferromagnetic fcc Ni, fcc Pt and grey Sn.", "r²SCAN puts grey tin, the reference for Sn, about 0.1 eV per atom too far below white tin, the metal (against the real difference in Mehl et al., arXiv:2010.07168). So a metal's formation energy can be about 0.1 eV too high for each Sn atom, as our fit to measured intermetallics also finds, with a wide scatter. That changes its energy above the hull only where elemental Sn is a competing phase."], "values": {"formation_energy_eV_per_atom": -0.768, "energy_above_hull_meV_per_atom": 28, "cohesive_energy_eV_per_atom": 4.92, "band_gap_eV": 0.0, "states_at_fermi_level_per_eV_per_atom": 0.58, "unenhanced_sommerfeld_coefficient_mJ_per_K2_per_mol_of_atoms": 1.36, "density_g_per_cm3": 9.8, "volume_Å3_per_atom": 21.34, "magnetic_order": "none", "formation_energy_with_spin_orbit_eV_per_atom": -0.753, "band_gap_with_spin_orbit_eV": 0.0, "states_at_fermi_level_with_spin_orbit_per_eV_per_atom": 0.57, "dimensions_of_bonding": 3, "is_polar": false, "nearest_neighbours_Å": {"Ni–Sn": 2.49, "Pt–Sn": 2.7, "La–Pt": 3.4}, "neighbours": {"La": "4 Pt at 3.40 Å, 8 Sn (4 at 3.40 and 4 at 3.47 Å) and 4 Ni at 3.52 Å [1 more Sn at 3.96 Å]", "Ni": "5 Sn (1 at 2.49 and 4 at 2.58 Å) and 4 La at 3.52 Å", "Pt": "4 Sn at 2.70 Å, 4 Pt at 3.23 Å and 4 La at 3.40 Å", "Sn1": "4 Ni at 2.58 Å, 4 Sn at 3.23 Å and 4 La at 3.47 Å", "Sn2": "1 Ni at 2.49 Å, 4 Pt at 2.70 Å and 4 La at 3.40 Å [1 more La at 3.96 Å]"}, "lowest_mixture_of_other_formulas": [{"formula": "La3Pt4Sn6", "space_group": "P2_1/m", "share_of_atoms": 0.325, "formation_energy_eV_per_atom": -0.992, "structure_is_by_analogy": true}, {"formula": "LaPtSn", "space_group": "P-62m", "share_of_atoms": 0.3, "formation_energy_eV_per_atom": -1.159, "structure_is_from": "the Materials Project"}, {"formula": "Ni3Sn2", "space_group": "Pnma", "share_of_atoms": 0.25, "formation_energy_eV_per_atom": -0.215, "structure_is_from": "the Materials Project"}, {"formula": "LaNi2Sn2", "space_group": "P2_1/m", "share_of_atoms": 0.125, "formation_energy_eV_per_atom": -0.578, "structure_is_from": "OQMD"}], "energy_above_that_mixture_meV_per_atom": 28}, "structure": {"origin_choice": 2, "cell": {"a": 4.561, "c": 10.258}, "sites": [["La", "2c", 0.25, 0.25, 0.2454], ["Ni", "2c", 0.25, 0.25, 0.6168], ["Pt", "2a", 0.75, 0.25, 0], ["Sn", "2b", 0.75, 0.25, 0.5], ["Sn", "2c", 0.25, 0.25, 0.8598]], "relaxed_in": "r²SCAN", "before_relaxation": {"source": "a calculated one from the Open Quantum Materials Database", "space_group": "P4/nmm", "origin_choice": 2, "cell": {"a": 4.571, "c": 10.376}, "sites": [["La", "2c", 0.25, 0.25, 0.2466], ["Ni", "2c", 0.25, 0.25, 0.6188], ["Pt", "2a", 0.75, 0.25, 0], ["Sn", "2b", 0.75, 0.25, 0.5], ["Sn", "2c", 0.25, 0.25, 0.8598]]}}, "notes_on_the_results": {"notes": ["Another structure of this formula, one from OQMD in space group P2_1/m, lies 25 meV per atom below the crystal. That structure has a formation energy of −0.793 eV per atom and 21.6 Å³ per atom, and is listed with 10 atoms in its primitive cell. On its own mesh of k-points, that structure's gap is zero in r²SCAN.", "No lower state came from starting with parallel or opposed spins."]}, "run_times": {"relaxation_and_ground_state": ["The learned potential PET-OMat, first guess at the structure, which DFT may not use (10 atoms): 11 s on 4 vCPUs (Intel Xeon).", "Our DFT code, r²SCAN single point, 9 runs: from 15 s (10 atoms, 144 k-points, light settings) to 74 s (20 atoms, 72 k-points, spin-polarised, light settings) on 4 vCPUs (Intel Xeon), summing to 5.7 min.", "Our DFT code, r²SCAN single point, 2 runs (20 atoms, 72 k-points, spin-polarised, light settings): 8 to 30 s each on 16 vCPUs.", "Our DFT code, r²SCAN relaxation (10 atoms, 192 k-points, 5 steps): 5 s on 16 vCPUs (AMD EPYC).", "Our DFT code, r²SCAN single point with band energies (10 atoms, 216 k-points, bands at 121 k-points): 5 s on 16 vCPUs (AMD EPYC).", "Our DFT code, r²SCAN single point with density of states (10 atoms, 147 k-points, 1,176-point k-mesh for the density of states): 10 s on 16 vCPUs (Intel Xeon).", "Our DFT code, r²SCAN+SOC single point with density of states (10 atoms, 147 k-points, 1,176-point k-mesh for the density of states): 60 s on 16 vCPUs (Intel Xeon).", "Together these used 55 vCPU-minutes."]}}